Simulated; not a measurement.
{"formula": "Sr3In9Sn2", "space_group": "Immm", "property": "plasma frequency and Fermi velocity", "method": {"name": "r²SCAN", "program": "The DFT code and BoltzTraP2 26.3.1", "known_error": "In our tests on 28 metals, its plasma frequencies missed the measured ones by 13% in the median and were mostly too high, most of all in the magnets Fe and FeSn, at 1.7 and 2.6 times the measured."}, "notes": ["BoltzTraP2 interpolated the bands from 13202 irreducible k-points. The sums over the Fermi surface are at 300 K, without spin–orbit coupling. The plasma frequency is Drude's, unscreened. All electrons are taken to have one mean free path λ, which isn't calculated. Correlations that make electrons heavier are left out.", "The remaining notes are on the crystal's structure and ground state.", "r²SCAN puts grey tin, the reference for Sn, about 0.1 eV per atom too far below white tin, the metal (against the real difference in Mehl et al., arXiv:2010.07168). So a metal's formation energy can be about 0.1 eV too high for each Sn atom, as our fit to measured intermetallics also finds, with a wide scatter. That changes its energy above the hull only where elemental Sn is a competing phase."], "structure": {"cell": {"a": 4.936, "b": 11.291, "c": 14.539}, "sites": [["Sr", "2a", 0, 0, 0], ["Sr", "4i", 0, 0, 0.3154], ["In", "2d", 0.5, 0, 0.5], ["In", "8l", 0, 0.2738, 0.1471], ["In", "8l", 0, 0.374, 0.3374], ["Sn", "4h", 0, 0.209, 0.5]], "relaxed_in": "r²SCAN", "starting_structure": "a calculated one from the Alexandria database"}, "values": {"plasma_frequency_eV": 3.92, "rms_fermi_velocity_1e5_m_per_s": 6.5, "resistivity_times_mean_free_path_1e-16_ohm_m2": 22.7, "lowest_plasma_frequency_eV": 3.76, "highest_plasma_frequency_eV": 4.1, "resistivity_times_mean_free_path_along_best_axis_1e-16_ohm_m2": 21.0, "resistivity_times_mean_free_path_along_worst_axis_1e-16_ohm_m2": 23.8}, "ground_state": {"method": "r²SCAN", "program": "dft", "energy_above_hull_meV_per_atom": 33, "magnetic_order": "none"}, "notes_on_the_results": {"notes": ["The plasma frequency is 4.10 eV along a, 3.88 along c and 3.76 along b, with a root mean square of 3.92. On their own k-mesh, these sums have 0.40 states per eV and atom at the Fermi level.", "The resistivity times λ is 21.0 × 10⁻¹⁶ Ω m² along a, 23.6 along b and 23.8 along c, with a harmonic mean of 22.7."]}, "run_times": {"this_property": ["r²SCAN single point with band energies, 21 runs (14 atoms, 135 k-points): from 7 s (bands at 44 k-points) to 2.5 min (bands at 1,886 k-points) on 16 vCPUs, summing to 31 min.", "BoltzTraP2, band interpolation and Boltzmann transport, 5 runs (14 atoms, 6 bands): from 3 s (44 irreducible k-points) to 20 s (1,642 irreducible k-points) on 4 vCPUs (AMD EPYC), summing to 44 s.", "BoltzTraP2, band interpolation and Boltzmann transport, 2 runs (14 atoms, 6 bands): 84 s (4,780 irreducible k-points) and 12 min (13,202 irreducible k-points) on 32 vCPUs.", "Together these used 16 vCPU-hours."]}}